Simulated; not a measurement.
{"material": "amorphous As₂₂Ge₁₂Te₆₆", "family": "selector and phase-change alloys", "design": {"base": "Te", "second": "Ge", "second_percent": 12, "third": "As", "third_percent": 22, "fourth": null, "fourth_percent": 0}, "nominal_atomic_percent": {"As": 22.0, "Ge": 12.0, "Te": 66.0}, "method": "One cell of this glass, which learned potentials quenched from the melt and DFT then relaxed. One cell's values scatter about the glass's. The melts were cooled under a load, which was chosen to bring six trial glasses near their measured densities. So fast a quench leaves more disorder than a real glass has, and the composition may really crystallise or unmix. VASP then calculated the cells in r²SCAN+rVV10 at one k-point, without spin. A cell counts as relaxed if no force is over 0.15 eV/Å. A learned potential proposes how the ions follow a strain or a field, and directions in which it slides are pinned. That can leave one cell's modulus a fifth too high. The moduli are Voigt's averages, an upper bound. Neighbours are counted within 0.4 Å of the sum of their covalent radii but not across four-membered rings, and their means are over the atoms. The mean bond length averages each kind of bond's median. The formation energy is from the elements' crystals and molecules, whose runs had their own cutoff and k-meshes, with no correction. The electrons' responses are plain r²SCAN's. The spectrum is of independent electrons on a finer mesh, with the empty bands raised by HSE06's shift. Tauc's line is fitted where α is 100,000 to 400,000 per cm. The index is at 1550 nm, from that spectrum alone. The index leaves out the defects' absorption, below the Tauc gap or under 0.25 eV in r²SCAN. A nearly gapless cell's index can be a fifth from the others'.", "check_against_measurements": {"summary": "Against measurements on chalcogenide films and glasses, this method's mean error, and its root-mean-square error in a change, were: density 3% low and 4% (32 cases, and 1 with no value); Young's modulus 14% low and 20% (32 cases); index 7% high and 11% (18 cases); dielectric constant κ 4% high and 24% (8 cases, and 2 with no value); Tauc gap 22% low and 29% (27 cases). Over amorphous materials of all sorts, they were 1% high and 2% for 50 bond lengths, and 1% high and 13% for 53 coordination numbers. Between like materials the Tauc gap did no better than predicting no change. There were too few cases to judge dielectric constant κ. No formation energy or thermal conductivity was compared.", "properties": {"density": {"bar": "met", "least_change_taken_as_resolved": "10%"}, "Young's modulus": {"bar": "missed, with an error in a change of 20%, against a bar of 13% and 44% for predicting no change", "least_change_taken_as_resolved": "22%"}, "refractive index": {"bar": "missed, with an error in a change of 11%, against a bar of 3.5% and 22% for predicting no change", "least_change_taken_as_resolved": "13%"}, "mean bond length": {"bar": "missed, with an error in a change of 2.7% among films, against a bar of 2% and 22% for predicting no change", "least_change_taken_as_resolved": "4%"}, "mean coordination number": {"bar": "missed, with an error in a change of 13% (15% among films), against a bar of 10% and 69% for predicting no change", "least_change_taken_as_resolved": "17%"}}, "failed": {"Tauc gap, between like materials": "an error in a change of 29%, against a bar of 9% and 24% for predicting no change"}}, "atoms_in_the_cell": {"As": 22, "Ge": 12, "Te": 66}, "density_g_per_cm3": 5.379, "youngs_modulus_gpa": 17.98, "mean_coordination": 2.52, "mean_bond_length_angstrom": 2.672, "formation_energy_ev_per_atom": 0.094, "refractive_index": 4.429, "tauc_gap_ev": 0.568, "bulk_modulus_gpa": 17.025, "shear_modulus_gpa": 6.79, "hse06_gap_between_levels_at_gamma_ev": 0.553, "failures": ["It gave no response to a field. Its gap in r²SCAN is under 0.25 eV, which is too narrow for a finite field."], "structure_from_the_learned_potential": {"cubic_cell_side_angstrom": 14.778, "positions_angstrom": {"As": [[4.882, 0.082, 9.67], [10.472, 9.136, 7.157], [6.725, 2.926, 11.104], [0.694, 14.743, 1.992], [12.962, 5.56, 1.894], [11.961, 13.429, 14.138], [0.959, 12.518, 0.946], [3.442, 12.475, 0.587], [12.321, 9.928, 9.994], [8.012, 2.194, 0.394], [9.861, 3.887, 2.793], [9.945, 1.723, 9.797], [9.147, 3.192, 11.631], [1.259, 13.592, 7.921], [12.267, 3.824, 3.487], [3.808, 6.424, 7.32], [9.327, 1.357, 13.273], [0.615, 5.367, 2.133], [6.886, 10.615, 2.052], [8.814, 3.392, 8.363], [7.195, 8.116, 1.892], [10.028, 9.068, 9.596]], "Ge": [[3.308, 4.698, 4.038], [4.038, 11.137, 8.693], [2.424, 8.785, 1.004], [11.903, 6.833, 11.903], [11.621, 10.58, 12.238], [12.986, 0.773, 7.989], [3.255, 2.197, 1.106], [5.0, 9.431, 13.465], [4.042, 5.484, 9.587], [1.318, 9.136, 7.406], [11.065, 9.272, 1.201], [13.583, 8.989, 1.519]], "Te": [[2.915, 3.16, 9.849], [7.397, 14.476, 8.916], [10.826, 3.783, 6.689], [0.974, 0.556, 13.229], [4.011, 1.302, 13.589], [6.755, 14.67, 0.731], [9.925, 1.235, 2.435], [12.53, 7.547, 7.114], [0.558, 10.6, 2.702], [6.958, 10.975, 14.181], [7.28, 11.275, 7.869], [14.239, 14.425, 4.26], [2.887, 7.293, 11.079], [13.39, 7.456, 3.663], [6.597, 0.661, 3.539], [13.919, 8.068, 10.919], [0.678, 4.14, 11.194], [8.746, 7.278, 6.513], [1.195, 6.522, 7.431], [13.085, 13.364, 9.394], [7.282, 14.696, 12.512], [9.911, 11.554, 1.465], [2.34, 5.361, 13.101], [1.24, 12.428, 5.394], [11.17, 0.604, 6.102], [11.316, 12.532, 5.827], [10.115, 12.67, 12.338], [10.553, 12.485, 8.691], [5.491, 8.982, 10.948], [10.291, 4.655, 14.717], [0.651, 1.355, 7.382], [1.458, 10.59, 9.577], [3.909, 13.742, 7.455], [5.99, 7.472, 4.184], [13.89, 9.856, 6.211], [13.598, 11.37, 13.668], [6.049, 3.649, 13.589], [8.334, 13.473, 4.545], [12.542, 4.527, 12.832], [12.169, 12.811, 2.927], [2.641, 10.607, 13.568], [4.614, 7.265, 0.003], [6.951, 11.184, 4.972], [12.495, 2.039, 1.54], [8.523, 4.174, 5.0], [4.488, 12.792, 11.277], [10.391, 8.51, 13.439], [3.221, 7.305, 3.709], [0.921, 3.756, 4.269], [1.646, 13.733, 11.032], [12.334, 2.864, 9.413], [3.121, 0.294, 2.901], [0.152, 7.554, 14.577], [7.907, 5.828, 14.003], [7.332, 1.728, 6.962], [0.948, 3.343, 0.405], [9.705, 7.77, 2.911], [3.338, 10.117, 6.145], [4.202, 10.896, 2.534], [10.169, 6.478, 10.014], [4.904, 3.936, 2.078], [6.682, 8.545, 7.854], [12.973, 0.708, 12.787], [6.575, 5.408, 10.097], [4.478, 4.121, 6.283], [7.17, 11.377, 11.015]]}}, "structure_relaxed_by_dft": {"cubic_cell_side_angstrom": 15.004, "positions_angstrom": {"As": [[4.87, 0.134, 9.819], [10.695, 9.178, 7.131], [6.766, 2.996, 11.342], [0.738, 14.717, 2.147], [13.265, 5.52, 1.913], [12.989, 13.5, 14.456], [0.961, 12.567, 0.892], [3.456, 12.448, 0.571], [12.354, 10.186, 10.038], [8.302, 2.359, 0.348], [10.136, 3.888, 2.857], [9.949, 1.823, 9.953], [9.213, 3.362, 11.784], [1.233, 13.742, 8.007], [12.545, 3.779, 3.53], [3.833, 6.568, 7.57], [9.584, 1.528, 13.396], [0.714, 5.338, 2.219], [6.889, 10.756, 2.105], [8.928, 3.482, 8.409], [7.348, 8.287, 1.901], [10.095, 9.225, 9.561]], "Ge": [[3.411, 4.882, 4.237], [4.06, 11.324, 8.94], [2.363, 8.783, 0.89], [11.888, 7.105, 12.034], [11.772, 10.877, 12.338], [13.037, 0.617, 8.059], [3.279, 2.167, 1.418], [5.166, 9.549, 13.596], [4.026, 5.539, 9.82], [1.313, 9.268, 7.668], [11.095, 9.617, 1.064], [13.618, 9.04, 1.195]], "Te": [[2.866, 3.219, 10.22], [7.343, 14.631, 8.938], [11.047, 3.712, 6.864], [1.34, 0.481, 13.717], [4.282, 1.142, 14.226], [6.915, 0.103, 0.584], [10.195, 1.234, 2.325], [12.76, 7.611, 7.088], [0.463, 10.509, 2.479], [6.952, 11.244, 14.52], [7.214, 11.535, 7.708], [14.418, 14.236, 4.338], [2.931, 7.368, 11.343], [13.367, 7.606, 3.484], [6.882, 1.161, 3.403], [13.953, 8.385, 11.157], [0.721, 4.183, 11.646], [8.867, 7.374, 6.475], [1.211, 6.645, 7.706], [13.174, 13.382, 9.343], [7.671, 14.878, 12.709], [9.765, 11.855, 1.551], [2.507, 5.529, 13.428], [1.294, 12.421, 5.59], [11.199, 0.467, 6.161], [11.219, 12.628, 5.852], [10.762, 13.201, 13.017], [10.563, 12.609, 8.847], [5.795, 9.347, 11.044], [10.391, 5.002, 14.926], [0.511, 1.214, 7.461], [1.504, 10.699, 9.851], [3.852, 14.028, 7.624], [6.207, 7.604, 4.197], [14.154, 10.008, 6.384], [14.042, 11.217, 13.526], [6.227, 3.751, 13.852], [8.303, 13.901, 4.211], [12.417, 4.76, 12.995], [12.117, 12.793, 3.025], [2.739, 10.622, 13.728], [4.848, 7.353, 14.956], [6.201, 12.392, 5.211], [12.849, 1.963, 1.635], [8.864, 4.206, 5.066], [4.612, 13.101, 11.488], [10.358, 8.876, 13.513], [3.432, 7.466, 3.736], [1.013, 3.946, 4.465], [1.877, 13.985, 11.407], [12.446, 2.674, 9.618], [3.118, 0.155, 3.115], [0.148, 7.45, 14.691], [7.869, 6.031, 14.161], [7.397, 1.734, 7.141], [1.045, 3.276, 0.513], [9.94, 8.089, 2.888], [3.438, 10.153, 6.439], [4.17, 10.876, 2.538], [10.308, 6.642, 10.063], [4.94, 3.965, 2.268], [6.839, 8.746, 7.77], [13.644, 0.404, 12.808], [6.587, 5.402, 10.264], [4.569, 4.3, 6.487], [7.458, 11.607, 11.143]]}}, "run_times": ["melt and quench on a learned NEP in LAMMPS, and an anneal on PET-MAD-S 1.6, 6 runs (100 atoms): 917 to 946 s each on 4 vCPUs (AMD EPYC).", "r²SCAN+rVV10 relaxation in VASP, 6 runs (100 atoms): 1,250 to 2,524 s each on 16 vCPUs (AMD EPYC, Intel Xeon).", "r²SCAN response to a field in VASP, with no result, 3 runs: 172 to 4,742 s each on 16 vCPUs (AMD EPYC, Intel Xeon).", "r²SCAN+rVV10 elastic constants in VASP, 6 runs (100 atoms): 764 to 1,719 s each on 16 vCPUs (AMD EPYC, Intel Xeon).", "HSE06 levels in VASP, 4 runs (100 atoms): 144 to 234 s each on 16 vCPUs (AMD EPYC).", "r²SCAN optical spectrum in VASP, 4 runs (100 atoms): 522 to 1,032 s each on 16 vCPUs (AMD EPYC, Intel Xeon).", "r²SCAN response to a field in VASP (100 atoms): 4,067 s on 16 vCPUs (Intel Xeon).", "r²SCAN+rVV10 force constants in VASP (100 atoms): 803 s on 16 vCPUs (AMD EPYC)."]}